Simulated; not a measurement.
{"formula": "NaAcOCl2", "space_group": "P4/nmm", "property": "electric field gradients and quadrupole couplings", "method": {"name": "r²SCAN", "program": "dft", "known_error": "In our tests on 74 crystals, 83 quadrupole couplings of various elements lay typically 10% from the measured ones, and within 25% four times in five, though small ones can be far off."}, "notes": ["The gradients are for atoms at rest. Vzz is the tensor's principal value of largest size. A coupling is the size of eQVzz/h, for the isotope's tabulated quadrupole moment Q (Stone, IAEA, INDC(NDS)-0833, 2021). A site's number counts its element's sites in the structure's order.", "We haven't compared a gradient at Ac with measurement, so the known error doesn't cover it.", "The values leave out spin–orbit coupling.", "The remaining notes are on the crystal's structure and ground state.", "The gap in r²SCAN is typically 20 to 30% too narrow, by our tests."], "values": {"sites": {"Na": {"Vzz_1e21_V_per_m2": -0.79, "asymmetry": 0.0, "isotope": "23Na", "quadrupole_coupling_size_MHz": 1.97, "highest_NQR_line_MHz": 0.987}, "Ac": {"Vzz_1e21_V_per_m2": 21.3, "asymmetry": 0.0}, "O": {"Vzz_1e21_V_per_m2": 0.59, "asymmetry": 0.0, "isotope": "17O", "quadrupole_coupling_size_MHz": 0.368, "highest_NQR_line_MHz": 0.11}, "Cl1": {"Vzz_1e21_V_per_m2": -2.77, "asymmetry": 0.0, "Vzz_axis": "along c (towards a neighbouring Na)", "isotope": "35Cl", "quadrupole_coupling_size_MHz": 5.47, "highest_NQR_line_MHz": 2.73}, "Cl2": {"Vzz_1e21_V_per_m2": 0.62, "asymmetry": 0.0, "Vzz_axis": "along c (towards a neighbouring Na)", "isotope": "35Cl", "quadrupole_coupling_size_MHz": 1.23, "highest_NQR_line_MHz": 0.617}}}, "structure": {"origin_choice": 2, "cell": {"a": 4.17, "c": 13.102}, "sites": [["Na", "2c", 0.25, 0.25, 0.4047], ["Ac", "2c", 0.25, 0.25, 0.9002], ["O", "2a", 0.75, 0.25, 0], ["Cl", "2c", 0.25, 0.25, 0.2012], ["Cl", "2c", 0.25, 0.25, 0.6127]], "relaxed_in": "r²SCAN", "starting_structure": "a calculated one from the Alexandria database"}, "ground_state": {"method": "r²SCAN", "program": "dft", "energy_above_hull_meV_per_atom": 36, "magnetic_order": "none"}, "notes_on_the_results": {"notes": ["By Löwdin's projections, Cl1's p orbital along the axis of Vzz holds 1.85 electrons, and the two across it 1.80 each on average; Cl2's p orbital along the axis of Vzz holds 1.90 electrons, and the two across it 1.92 each on average. These counts move charge from anions to cations, so they compare only between sites with like neighbours, and to about 0.03 electron. In our tests an imbalance of under 0.2 electron followed the gradient poorly."]}, "run_times": {"this_property": ["r²SCAN single point with electric field gradients (10 atoms, 243 k-points): 24 s on 4 vCPUs (Intel Xeon).", "r²SCAN single point (10 atoms, 243 k-points): 31 s on 4 vCPUs (Intel Xeon).", "Together these used 3.7 vCPU-minutes."]}}